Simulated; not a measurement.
{"formula": "WSb2O6", "space_group": "P-1", "property": "point defect", "of": {"defect": "O vacancy", "site": ["O", "2i", 0.3079, 0.1173, 0.4354]}, "method": {"name": "r²SCAN supercell at one k-point, searched from several starting structures in PBEsol, corrected for its size, and set against HSE06's band edges", "program": "VASP 6.6.1, with our DFT code for the band edges and the permittivity, and pydefect 0.10.1 for the correction", "known_error": "Seven anion vacancies' levels were 0.6 eV from measured ones on average; formation energies were 0.5 eV off for Schottky and Frenkel pairs, nearly all in halides, and a like calculation of neutral oxygen vacancies was 0.8 eV off."}, "notes": ["In such a compound of W, HSE06's gap may be too wide as well as too narrow, and the levels' depths err with it. The edges' error also passes into the formation energies of charged states, and of those with a shallow or localised carrier.", "The remaining notes are on the crystal's structure and ground state.", "The gap in r²SCAN is typically 20 to 30% too narrow, by our tests."], "caution": "Some of these results are doubtful; see the notes after them.", "values": {"host_band_gap_eV": 2.44, "stable_charges": [2, 0], "further_charges_may_be_stable": true, "transition_levels": [{"charges": "+2/0", "above_valence_band_eV": 1.98, "below_conduction_band_eV": 0.46}], "formation_energy_with_fermi_level_at_valence_band_top_eV": {"+2": -2.58, "+1": -0.49, "0": 1.38}, "formation_energy_with_fermi_level_in_mid_gap_eV": -0.14, "growth_for_these_energies": {"favours_the_defect": "most", "chemical_potentials_from_elements_at_0_K_eV": {"O": -2.41}, "in_equilibrium_with": ["elemental Sb", "solid WO₃ from the Materials Project"]}, "opposite_growth": {"chemical_potentials_from_elements_at_0_K_eV": {"O": -1.76}, "in_equilibrium_with": ["solid WO₃ from the Materials Project", "solid SbO₂ from the Materials Project"], "adds_to_formation_energy_eV": 0.65}, "capture_of_a_carrier": {"charge_before": 0, "captures": "hole", "zero_phonon_line_eV": 1.88, "relaxation_energy_eV": 1.06, "mean_phonon_energy_meV": 37, "huang_rhys_factor": null, "classical_barrier_to_nonradiative_capture_eV": 0.16, "emission_peak_if_radiative_eV": 0.82, "emission_width_at_300_K_eV": 0.59}}, "structure": {"cell": {"a": 7.471, "b": 7.501, "c": 10.252, "alpha": 70.81, "beta": 71.17, "gamma": 83.31}, "sites": [["W", "2i", 0.2277, 0.2714, 0.0107], ["W", "2i", 0.2681, 0.7734, -0.0002], ["Sb", "2i", 0.0683, 0.1255, 0.671], ["Sb", "2i", 0.1279, 0.5683, 0.6682], ["Sb", "2i", 0.3787, 0.9235, 0.3335], ["Sb", "2i", 0.425, 0.374, 0.3319], ["O", "2i", 0.0246, 0.7439, 0.9432], ["O", "2i", 0.0895, 0.7337, 0.1866], ["O", "2i", 0.1241, 0.8023, 0.434], ["O", "2i", 0.1942, 0.3774, 0.5635], ["O", "2i", 0.2424, 0.0895, 0.1852], ["O", "2i", 0.2504, 0.4747, 0.0599], ["O", "2i", 0.2453, 0.0253, 0.9435], ["O", "2i", 0.2659, 0.4031, 0.813], ["O", "2i", 0.3079, 0.1173, 0.4354], ["O", "2i", 0.3833, 0.69, 0.5626], ["O", "2i", 0.4011, 0.7576, 0.8147], ["O", "2i", 0.4749, 0.7541, 0.0577]], "relaxed_in": "r²SCAN", "starting_structure": "a calculated one from the Materials Cloud three-dimensional crystals database, as copied in the data set Massive Atomic Diversity"}, "ground_state": {"method": "r²SCAN", "program": "our DFT code", "energy_above_hull_meV_per_atom": 0, "magnetic_order": "none"}, "notes_on_the_results": {"notes": ["Charges from +2 to 0 were calculated, in a supercell of 72 atoms whose images lie 10.0 Å apart. There, at one mean-value k-point, away from Γ, VASP relaxed nine defect structures with PBEsol, and then, with r²SCAN, the best at each charge that the defect held. A relaxation stops, often at its first step in the second functional, once it is predicted to gain under 4 meV more in the first or 8 meV in the second, and that gain is counted. One that runs out of steps may have up to 50 meV left. The size correction (after Kumagai and Oba) uses a static permittivity of 19 to 76 by axis. Of three sites it is on the one that is lowest at a charge of +2, by 0.18 and 0.55 eV in PBEsol. Its other charges were started only there, and on another site its levels may differ. Of the twelve sites that O has, only three were calculated.", "Aligned by the mean electrostatic potential, HSE06's valence-band top lies 0.42 eV below r²SCAN's, and its conduction-band bottom 0.30 eV above r²SCAN's, whose gap is 1.72 eV with the supercell's settings. These values leave out spin–orbit coupling, which narrows the ground state's gap by 0.02 eV. Unless it is said below, a deep level stays put while those edges move, so its depth changes by that edge's shift.", "The level (+2/0) takes more than one electron at once (negative U), and there the charge +1 lies 0.11 eV higher.", "At a charge of +2, its 2 nearest Sb (at first 2.00 Å away) move by 0.6 to 0.8 Å outwards. At a charge of 0, its 2 nearest Sb (at first 2.00 Å away) move about 0.2 Å inwards.", "At a charge of 0 the defect can capture a hole from the valence-band top, which frees 1.88 eV. The atoms then move, by 9.9 amu^½ Å in mass-weighted distance, and give 1.06 eV to phonons, so the emission peaks at 0.82 eV. Of that relaxation, 0.32 eV is the correction for the cell's size, mostly for the ions' polarisation beyond it. The motion and its forces are only those within the cell. By the forces that set off that motion, the phonons' mean energy is 37 meV, and so the Huang–Rhys factor is 29. That makes the band 0.46 eV wide at half its height in the cold, and 0.59 eV at 300 K. The two states' parabolas cross 0.16 eV up, which is the classical barrier to capture without light. Any error in HSE06's gap passes into these energies. This capture is at the level (+1/0), 1.88 eV above the valence-band top and 0.57 eV below the conduction-band bottom. That isn't among the levels above, since the state at a charge of +1 misses being stable by 0.11 eV where it comes nearest. In that state, with one unpaired electron and 55% of the atoms' spin on one Sb, its 2 nearest Sb (at first 2.00 Å away) move by up to 0.5 Å outwards and 0.2 Å inwards. Stiff modes rule the phonons' mean energy, and far softer ones the atoms' motion, so that Huang–Rhys factor can't be trusted. The hole is taken from its band's edge, though by this method it first traps itself in this crystal, by 0.35 eV, which would lower the zero-phonon line by as much. In our tests in GaN, this method's emission peaks were 0.15 to 0.9 eV too low.", "No run was made at a negative charge, since the search stops where PBEsol shows no level of the defect's own for more electrons, so such a state isn't ruled out.", "O₂ is taken as no richer than at 1000 K and 1 bar, and all else is at 0 K. With the Fermi level less than 1.29 eV above the valence-band top its energy is below zero, so it would form until it had pushed the Fermi level back."]}, "run_times": {"this_property": ["Our DFT code, r²SCAN single point (36 atoms, 18 k-points): 23 s on 4 vCPUs (Intel Xeon 6975P-C).", "Our DFT code, HSE06 single point (36 atoms, 18 k-points): 93 s on 32 vCPUs (AMD EPYC).", "Our DFT code, r²SCAN single point with band energies (36 atoms, 45 k-points, bands at 4 k-points): 56 s on 4 vCPUs (Intel Xeon 6975P-C).", "Our DFT code, r²SCAN DFPT Γ-point phonons, permittivity and Born charges with their ground state (36 atoms, 40 k-points, further k-points of its own for the field's response): 6.6 min on 16 vCPUs (AMD EPYC).", "Our DFT code, r²SCAN DFPT Γ-point phonons with their ground state (36 atoms, 140 k-points): 23 min on 16 vCPUs (AMD EPYC).", "pydefect, finite-size charge corrections, 11 runs: 2 to 3 s each on 4 vCPUs (AMD EPYC), summing to 26 s.", "Its runs, timed or not, include those on the perfect crystal, and any on an element, but not those behind its hull of competing phases."]}}